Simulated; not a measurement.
{"material": "amorphous B₀.₇Ga₀.₃O₁.₅ on monolayer MoS₂", "family": "amorphous insulators on monolayer channels", "design": {"channel": "MoS2", "host": "B", "guest": "Ga", "share": 0.3, "nitrogen": 0}, "what": "band alignment of amorphous B₀.₇Ga₀.₃O₁.₅ and monolayer MoS₂, as the mean of 16 stacks", "method": "A stack is periodic, with one perfect trigonal prismatic sheet of 12 formula units between the two faces of a film of the insulator. The film was melted and quenched alone by the learned potential PET-MAD, with every mass set to 25 u, and four hydrogens on each face, which extra anions balance (two H₂O in an oxide). Restraints kept it within 21 Å, the anions apart, and each hydrogen on an anion near its face. That potential, with D3's dispersion, laid the sheet on the film and set the stack's height. Then r²SCAN+rVV10 relaxed its atoms for up to about eight steps at Γ, and r²SCAN at one other k-point lined up the sheet and the film's middle by the potentials at their atoms. The insulator's edges are medians over 6 cells of the glass alone, which PET-MAD quenched and r²SCAN relaxed. They are from PBE0 with 1/ε∞ of exact exchange, in one snapshot of PET-MAD's zero-point and 300 K vibrations. The sheet is cut from the 2H crystal, as r²SCAN+rVV10 relaxes that. Its edges are the free sheet's in HSE06, each moved as spin–orbit coupling moves r²SCAN's. The code is our DFT code, but for the crystal, the spin–orbit shifts and the glass's ε∞, which are VASP's. The optical permittivity is from r²SCAN in VASP.", "check_against_measurements": {"summary": "This method failed its check, against 20 barriers for holes by photoemission on MoS₂ and WS₂ of one or more layers. A change of insulator was 1.31 eV off (root mean square), where 0.5 was allowed and predicting no change gives 1.28. The values were 1.0 eV off, and the worst, one each of TiO₂ and ZnO, 2.5 eV. Three changes of channel on silica were 0.95 eV off, against 0.57. Six conduction edges by internal photoemission were from 0.4 eV too low to 1.4 eV too high. These figures are from before hydrogen was tethered to the anions in the melt. The channel's gap, which the barrier for electrons subtracts, is unchecked, as are the density, the permittivity and the bonds.", "properties": {}}, "caveats": ["The barriers rest on the dipoles of the film's faces, which the potential and the assumed amount of hydrogen set, and the standard errors leave that out. The potential feels no long-range field, and nothing keeps a film unpolarised. So a stack's barriers are for the film's middle, between faces whose own can differ by 2 eV. An insulator that is grown on a sheet may meet it quite differently, and its screening of the sheet's gap isn't included.", "A stack has a gap if r²SCAN gives it over 0.3 eV at its one k-point. The others are averaged in, and the mean is unsound if they are the majority.", "By our own rule, a cell is partly crystallised if its cations' strongest Bragg peak is over half a perfect crystal's. Glassy ones have 0.15 to 0.4 of it, and some lie between.", "The hybrid's gaps of these glasses can miss those of real films by about 2 eV either way. Silica's is 9.9 eV against a measured 8.9 (Afanas'ev and Stesmans, 2000).", "The quick quench leaves defects in some films, such as molecules of water, or silicon with under four anions."], "percent_of_stacks_with_a_gap": 93.75, "channel_gap_ev": 2.088, "values": {"electron_barrier_ev": 2.111, "hole_barrier_ev": 3.804, "insulator_gap_ev": 8.004, "density_g_cm3": 2.505, "optical_permittivity": 2.291}, "standard_errors_of_sampling": {"electron_barrier_ev": 0.153, "hole_barrier_ev": 0.136, "insulator_gap_ev": 0.058, "density_g_cm3": 0.032, "optical_permittivity": 0.024}, "standard_deviation_between_stacks_ev": 0.513, "with_the_glass_edges_from": {"r2scan": {"electron_barrier_ev": 0.931, "hole_barrier_ev": 1.376}, "hse06": {"electron_barrier_ev": 1.296, "hole_barrier_ev": 2.235}, "dielectric_dependent_pbe0_at_rest": {"electron_barrier_ev": 2.324, "hole_barrier_ev": 3.976}}, "partly_crystallised_but_counted_with_the_rest": {"stacks": "0 of 16", "cells_of_the_glass": "0 of 6"}, "estimate_for_four_sheets": {"how": "No such stack was calculated. Four free sheets' edges are placed by the potentials at their outermost sheet's atoms, in the monolayer's line-up. They are from a 6×6 k-mesh, which can widen the gap by about 0.1 eV.", "electron_barrier_ev": 2.119, "hole_barrier_ev": 4.344, "channel_gap_ev": 1.541}, "definitions": "The barrier for holes is the channel's valence edge less the insulator's, and that for electrons is the insulator's conduction edge less the channel's. By our own rule, the glass's valence edge passes over one filled level for every 20 anions, which in oxides usually puts it 0.2 to 0.7 eV under the highest, and with nitrogen can put it further. Its conduction edge passes over up to as many empty levels that are spread over fewer than ten atoms.", "run_times": ["r²SCAN and HSE06 on the channel in our DFT code, 2 runs (3 to 12 atoms): 8 to 30 s each on 16 vCPUs (AMD EPYC, Intel Xeon).", "melt, quench and vibrations of the glass with PET-MAD, 6 runs (125 atoms): 2,180 to 3,093 s each on 4 vCPUs (AMD EPYC).", "r²SCAN relaxation of the glass in our DFT code, 6 runs (125 atoms): 155 to 1,099 s each on 16 vCPUs (AMD EPYC, Intel Xeon).", "levels of the glass in our DFT code, once with HSE06 and twice with dielectric-dependent PBE0, 6 runs (125 atoms): 284 to 524 s each on 16 vCPUs (AMD EPYC).", "melt and quench of the film with PET-MAD, 16 runs (152 atoms): 1,976 to 7,142 s each on 4 vCPUs (AMD EPYC).", "relaxation of the sheet on the film with PET-MAD and D3, 16 runs (188 atoms): 478 to 788 s each on 4 vCPUs (AMD EPYC, Intel Xeon).", "r²SCAN+rVV10 relaxation of the stack in our DFT code, 16 runs (188 atoms): 61 to 130 s each on 16 vCPUs (AMD EPYC)."]}